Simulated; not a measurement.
{"formula": "LiSrMnCl6", "space_group": "C2", "property": "magnetic ordering temperature, exchange couplings and magnons", "method": {"name": "r²SCAN+U+rVV10 (U = 1.7 eV on Mn) fit to collinear orders' energies, with a classical Monte Carlo", "program": "The DFT code and UppASD 6.0.2", "known_error": "On oxides and fluorides with a U it was mostly too low, and came within a quarter of the measured ordering temperature for 7 of 9 in our first test but only 1 of 11 in a second, where it gave 0.1 to 2 times the measured one, and it was far too high for a ferromagnetic iodide."}, "notes": ["These values belong to the calculated collinear order, which may well not be the real one, and another order would have others.", "The couplings are from the energies of collinear orders, with the relaxed crystal held. 20 runs were made, in cells of up to 36 atoms. The k-meshes have 24 to 50 points.", "The Curie–Weiss temperature is much rougher than an ordering temperature, and can have the wrong sign where couplings compete.", "A coupling's neighbours are the number of such pairs that an atom of its first site has, on average.", "With the same couplings, quantum spins S would have mean-field and Curie–Weiss temperatures (S + 1)/S times as large as these classical ones.", "With a U the couplings and magnons may still be too strong. Classical spins order too low, which can hide that in the temperature.", "The remaining notes are on the crystal's structure and ground state.", "In our tests on five chlorides and bromides, the gap in r²SCAN with a U was up to 1.5 eV too narrow.", "r²SCAN+U+rVV10 can choose the wrong magnetic order, or give one to a crystal that really has none.", "With a U, an order of the d orbitals can distort a crystal far more than it really does."], "caution": "Some of these results are doubtful; see the notes after them.", "values": {"curie_temperature_K": 9.5, "mean_field_temperature_K": 13, "curie_weiss_temperature_K": 13, "model_keeps_the_order": true, "magnon_bandwidth_meV": 2.9, "spin_wave_stiffness_meV_Å2": 11, "exchange_stiffness_pJ_per_m": 0.08, "mean_spins_with_what_they_induce_μB": {"Mn": 4.0}, "chief_couplings": [{"pair": "Mn–Mn", "distance_Å": 6.2, "neighbours": 2, "J_meV": 0.15}, {"pair": "Mn–Mn", "distance_Å": 6.27, "neighbours": 4, "J_meV": 0.56}, {"pair": "Mn–Mn", "distance_Å": 6.61, "neighbours": 2, "J_meV": 0.13}, {"pair": "Mn–Mn", "distance_Å": 8.7, "neighbours": 4, "J_meV": 0.11}, {"pair": "Mn–Mn", "distance_Å": 8.93, "neighbours": 4, "J_meV": 0.04}, {"pair": "Mn–Mn", "distance_Å": 9.29, "neighbours": 2, "J_meV": -0.06}]}, "structure": {"cell": {"a": 6.61, "b": 10.651, "c": 6.204, "beta": 92.86}, "sites": [["Li", "2a", 0, 0, 0], ["Sr", "2b", 0, 0.3171, 0.5], ["Mn", "2a", 0, 0.6537, 0], ["Cl", "4c", 0.129, 0.813, 0.2229], ["Cl", "4c", 0.1707, 0.5045, 0.2128], ["Cl", "4c", 0.1908, 0.1397, 0.2371]], "relaxed_in": "r²SCAN+U+rVV10 (U = 1.7 eV on Mn)", "starting_structure": "a calculated one from the Alexandria database"}, "ground_state": {"method": "r²SCAN+U+rVV10", "program": "dft", "energy_above_hull_meV_per_atom": 49, "magnetic_order": "ferromagnetic", "kind_of_order_is_decided_in_this_method": false}, "notes_on_the_results": {"notes": ["They are fitted to E = −Σ J e·e over pairs of unit vectors, so a positive J favours parallel spins. There are 7 couplings, out to 9.3 Å, which take in those of longer bonds. Of the couplings, 1 is too small to tell from none, and taken as none. The fit misses the energies by 0.05 meV per spin, where those energies span 2.9 meV per spin. So large a misfit could hide weak couplings that matter, so the results are rough.", "All of one atom's couplings add up to: Mn +3.30 meV.", "In the model this order is stable against every small turn, so no spiral, canting or other order lies lower.", "The magnons are from linear spin-wave theory without anisotropy. Their stiffness is the geometric mean of three principal values that run from 5.9 to 20 meV Å².", "The remaining notes are on the crystal's structure and ground state.", "The crystal's relaxation began in space group P312 with 9 atoms in the primitive cell, and didn't keep that symmetry.", "The magnetic order is undecided, since the lowest states are too close to rank with confidence.", "The gap depends on the order: in r²SCAN+U+rVV10 and on the same k-points, another state, with opposed spins and no net moment, has a gap that is 0.14 eV wider."]}, "run_times": {"this_property": ["r²SCAN+U+rVV10 single point, 20 runs (spin-polarised): from 12 s (18 atoms, 42 k-points) to 2.8 min (36 atoms, 24 k-points) on 16 vCPUs (Intel Xeon), summing to 14 min.", "UppASD, classical Heisenberg Monte Carlo temperature scan with the model's ground state and spin waves (1 spin and 9 couplings per cell, supercells of some thousands of spins): 17 s on 16 vCPUs (AMD EPYC).", "Together these used 3.8 vCPU-hours."]}}